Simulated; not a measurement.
{"material": "amorphous Si₄₆N₃₃H₂₁ at 2.543 g/cm³", "nominal_atomic_percent": {"H": 21.0, "N": 33.0, "Si": 46.0}, "how_its_cells_were_made": "Learned potentials (NEPs) cooled 6 melts of about 117 atoms (starting temperature 3400 to 4000 K) at 7.5 to 31 K/ps, at the stated density. Of several coolings of each, the amorphous one of lowest energy was annealed by the learned potential PET-MAD. The amorphous ones were 5 from NEP89 and 1 from the NEP fitted to PBEsol. VASP, in r²SCAN+rVV10 without spin, then relaxed each glass's atoms at 0 K. Springs hindered gas molecules from forming while it was hot. The density is an input. So fast a quench leaves far more dangling bonds than a real film has, and the composition may really crystallise or unmix.", "cell": "Number 1 of 6. One cell's values scatter about the glass's.", "atoms_in_the_cell": {"H": 24, "N": 38, "Si": 53}, "structure": {"method": "A learned potential's quench, last relaxed in r²SCAN+rVV10 by our DFT code.", "cubic_cell_side_angstrom": 11.012, "positions_angstrom": {"H": [[5.98, 0.65, 3.47], [9.74, 3.56, 7.05], [0.9, 10.91, 1.57], [2.17, 4.98, 10.91], [4.73, 1.2, 10.14], [0.35, 3.34, 5.87], [2.93, 1.75, 2.9], [2.8, 6.95, 0.39], [2.42, 7.82, 9.22], [8.71, 1.74, 0.27], [1.34, 3.8, 7.64], [1.97, 8.4, 4.56], [10.44, 9.0, 4.88], [0.76, 9.57, 9.31], [8.96, 5.53, 2.75], [0.02, 7.02, 10.2], [10.08, 10.97, 9.2], [1.01, 0.43, 10.69], [0.37, 5.68, 2.52], [0.36, 4.94, 10.06], [9.62, 2.11, 5.86], [2.78, 5.04, 8.02], [7.32, 1.81, 2.34], [8.2, 10.25, 8.35]], "N": [[3.23, 10.2, 5.59], [8.47, 1.77, 8.24], [5.37, 9.3, 10.09], [5.06, 8.63, 7.39], [4.67, 7.92, 4.75], [2.43, 2.3, 9.46], [5.31, 3.03, 3.36], [4.05, 4.01, 5.89], [4.33, 3.55, 0.14], [2.64, 6.52, 5.97], [2.87, 1.63, 6.93], [5.14, 5.9, 7.58], [10.77, 2.42, 9.81], [4.64, 8.43, 1.66], [8.65, 6.25, 0.21], [5.33, 1.58, 5.72], [4.91, 10.92, 1.46], [5.19, 6.04, 1.23], [9.92, 3.83, 0.95], [2.76, 9.87, 2.92], [8.95, 4.5, 9.23], [5.89, 0.18, 8.01], [7.17, 4.12, 7.1], [1.57, 2.7, 1.01], [0.25, 1.43, 7.43], [7.1, 7.42, 6.03], [3.23, 1.38, 3.8], [6.07, 5.35, 4.52], [4.83, 3.1, 8.3], [7.1, 4.19, 1.48], [2.69, 9.61, 0.14], [6.42, 4.8, 9.86], [7.15, 7.27, 9.04], [3.19, 10.25, 8.49], [7.92, 3.28, 4.29], [2.95, 6.64, 3.0], [6.94, 7.74, 3.1], [0.72, 0.34, 4.5]], "Si": [[6.19, 7.46, 1.52], [3.62, 5.42, 6.88], [2.77, 4.01, 0.84], [10.0, 7.46, 0.16], [4.52, 9.81, 2.89], [1.23, 1.87, 10.56], [4.89, 1.54, 4.07], [4.74, 9.33, 5.77], [8.69, 4.95, 1.42], [0.09, 2.93, 1.96], [5.72, 4.58, 0.41], [10.26, 4.0, 10.25], [2.85, 4.88, 3.03], [3.03, 7.41, 4.55], [10.53, 7.38, 4.5], [6.15, 7.32, 7.52], [0.66, 4.54, 3.47], [10.52, 0.9, 3.21], [4.66, 4.34, 4.3], [6.2, 7.09, 4.57], [5.86, 4.47, 8.23], [9.5, 9.85, 2.32], [8.04, 10.65, 5.27], [3.72, 6.92, 1.53], [9.79, 9.44, 6.33], [4.89, 9.87, 8.54], [4.12, 2.49, 9.76], [10.98, 8.07, 2.22], [10.11, 1.33, 8.66], [7.46, 9.48, 3.31], [6.86, 8.35, 10.45], [6.06, 0.11, 6.26], [10.74, 4.65, 5.5], [4.38, 9.68, 0.41], [1.69, 9.64, 1.59], [2.4, 10.93, 4.22], [4.31, 2.53, 6.73], [7.42, 0.47, 8.73], [6.92, 3.2, 2.87], [8.87, 1.8, 4.63], [0.86, 6.49, 6.21], [2.19, 9.26, 9.51], [7.87, 5.77, 9.73], [7.82, 0.6, 10.96], [8.55, 3.47, 7.89], [7.48, 4.63, 5.38], [10.1, 7.41, 7.59], [2.59, 10.92, 7.0], [0.43, 0.1, 6.28], [8.73, 6.53, 5.8], [6.55, 0.14, 1.85], [1.66, 2.4, 7.87], [8.85, 9.54, 0.07]]}}, "density": {"method": "It's an input.", "g_per_cm3": 2.54}, "pressure": {"method": "The static pressure at that density, in r²SCAN+rVV10 by our DFT code.", "known_error": "It was within 1.5 GPa of VASP's in 19 films. It depends on the quench, and isn't a prediction of a deposited film's stress.", "gpa": 2.1}, "thermal_conductivity": {"method": "Calculated by the harmonic theory of Allen and Feldman, in r²SCAN+rVV10 without spin, by our plane-wave PAW DFT code. That relaxed the cell's atoms again at its volume, to 0.003 eV/Å, and found its force constants by perturbation theory, at 500 eV and the k-point (¼, ¼, ¼). They were interpolated to 4×4×4 wavevectors, with the long-ranged forces of the Born charges. A mode's diffusivity sums its couplings to the others by the heat flux, and we gave that sum's delta function a Gaussian's standard deviation of 1.6 meV, which is four spacings of the lower half of the modes. The modes have Bose–Einstein statistics, and the structure is frozen at every temperature. Anharmonicity, the long free paths of sound waves, any electrons' heat and a film's interfaces are left out.", "known_error": "It failed its check, and can read far too low. For 17 films of silicon nitride, silicon and carbon at room temperature, it gave a median 0.7 of the measured value, and 0.4 to 1.0 for eight in ten. It told them apart no better than one constant does. Hydrogenated silicon came out at a third of the measured value, and a bulk diamond-like carbon at under a tenth. Three carbon films read 0.8 to 1.5 at room temperature, and 0.4 to 0.9 at 100 K.", "cautions": ["Some of these results are doubtful; see the notes after them."], "at_300_k_w_per_m_k": 0.879, "along_x_y_and_z_at_300_k_w_per_m_k": [0.863, 0.757, 1.02], "by_temperature_w_per_m_k": {"100 K": 0.395, "150 K": 0.581, "200 K": 0.713, "250 K": 0.808, "300 K": 0.879, "400 K": 0.975, "500 K": 1.03, "600 K": 1.07}, "notes_on_the_results": {"cautions": ["In this cell, halving or doubling the Gaussian changes the value at 100 K by 10%."]}}, "dielectric_response": {"method": "Perturbation theory in r²SCAN+rVV10 by our DFT code, on a shifted 2×2×2 mesh, with the ions' part from the harmonic modes at Γ. One soft mode can dominate that part in a cell.", "known_error": "These weren't checked against measurements, and defect levels in a quenched cell's gap can inflate them. In 16 cells the electronic constant was a median 7% above that of a method in VASP, and the static one 11%.", "electronic_dielectric_constant": 6.55, "static_dielectric_constant": 10.5, "mean_born_charges_e": {"H": -0.51, "N": -2.78, "Si": 2.23}}, "run_times": ["r²SCAN+rVV10 relaxation, perturbation theory with a field and Allen–Feldman sums in our DFT code (115 atoms): 751 s on 16 vCPUs (AMD EPYC)."]}